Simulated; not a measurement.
{"formula": "SrLa4Pd4", "space_group": "I4/m", "property": "relaxed structure and formation energy", "method": {"name": "r²SCAN", "program": "dft", "known_error": "On alloys and other crystals with few anions or none in our tests, it missed measured formation enthalpies by 0.05 eV per atom and volumes by 1.5% on average. Its competing phases and elements may have used any of our builds. Put on one zero, their energies agreed within 0.13 meV per atom in nine of ten, but about one magnetic run in fifty ended in another state."}, "notes": ["A learned potential took the relaxation's first steps, and DFT finished it. No distortion of lower symmetry was looked for, except any that an order of spins or orbitals brings, so the crystal may be unstable against one.", "The hull is built from a list of measured and predicted phases of these elements, in the same method. Most of those were relaxed by a learned potential and then loosely by DFT, which in a few left the potential's cell as it was.", "In our tests the cohesive energies of 22 transition metals missed by 0.4 eV per atom on average, and a compound carries its elements' errors in proportion.", "The states at the Fermi level are averaged over about 0.1 eV.", "Our list of phases has no other structure of this formula, so none was compared."], "structure": {"cell": {"a": 9.726, "c": 5.94}, "sites": [["Sr", "2a", 0, 0, 0], ["La", "8h", 0.1792, 0.3885, 0], ["Pd", "8h", 0.112, 0.6914, 0]], "relaxed_in": "r²SCAN", "before_relaxation": {"source": "a calculated one from the Alexandria database", "space_group": "I4/m", "cell": {"a": 9.742, "c": 5.961}, "sites": [["Sr", "2a", 0, 0, 0], ["La", "8h", 0.1796, 0.3907, 0], ["Pd", "8h", 0.1116, 0.6925, 0]]}}, "values": {"formation_energy_eV_per_atom": -0.673, "energy_above_hull_meV_per_atom": 78, "cohesive_energy_eV_per_atom": 4.44, "band_gap_eV": 0.0, "states_at_fermi_level_per_eV_per_atom": 0.62, "unenhanced_sommerfeld_coefficient_mJ_per_K2_per_mol_of_atoms": 1.46, "density_g_per_cm3": 6.32, "volume_Å3_per_atom": 31.21, "magnetic_order": "none", "dimensions_of_bonding": 3, "is_polar": false, "nearest_neighbours_Å": {"La–Pd": 2.94, "Sr–Pd": 3.19}, "neighbours": {"Sr": "4 Pd at 3.19 Å [square]", "La": "5 Pd (1 at 2.94, 3 at 2.97 and 1 at 3.02 Å) [square pyramid]", "Pd": "5 La (1 at 2.94, 3 at 2.97 and 1 at 3.02 Å) and 1 Sr at 3.19 Å"}, "lowest_mixture_of_other_formulas": [{"formula": "LaPd", "space_group": "Cmcm", "share_of_atoms": 0.889, "formation_energy_eV_per_atom": -0.844, "structure_is_from": "the Materials Project"}, {"formula": "Sr", "share_of_atoms": 0.111}], "energy_above_that_mixture_meV_per_atom": 78}, "notes_on_the_results": {"notes": ["The formation energy is relative to fcc Sr (ferromagnetic in r²SCAN, unlike the real metal; the moments lower that metal by about 8 meV per Sr atom), double hcp La and fcc Pd (ferromagnetic in r²SCAN, unlike the real metal; the moments lower that metal by about 10 meV per Pd atom).", "No lower state came from starting with parallel or opposed spins. The first, coarse run had moments, which died in the relaxation."]}, "run_times": {"relaxation_and_ground_state": ["The learned potential PET-MAD, first guess at the structure, which DFT may not use (9 atoms): 11 s on 4 vCPUs (AMD EPYC).", "r²SCAN single point, 8 runs (9 atoms): from 11 s (108 k-points, light settings) to 42 s (108 k-points, spin-polarised, light settings) on 4 vCPUs (Intel Xeon), summing to 3.2 min.", "r²SCAN single point, 3 runs (18 atoms, 54 k-points, spin-polarised, light settings): 17 to 32 s each on 16 vCPUs (Intel Xeon), summing to 70 s.", "r²SCAN relaxation (9 atoms, 160 k-points, spin-polarised, 5 steps): 14 s on 16 vCPUs (AMD EPYC).", "r²SCAN single point with band energies (9 atoms, 160 k-points, bands at 112 k-points): 16 s on 16 vCPUs (Intel Xeon).", "Together these used 40 vCPU-minutes."]}}